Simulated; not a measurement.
{"fragment": "MoO2Cl2", "formula": "MoO2Cl2", "covered_by": "H*, 12 in the cell, or 10.8 a nm²", "face": "Mo(321)", "about": "Part of a network of reactions for the thermal atomic layer deposition of Mo on itself. The slab was cut from the crystal at rev-vdW-DF2's lattice (a = 3.149 Å), and is 8.2 Å thick, with its lowest 45% of atoms held. It has narrow (110) terraces, between close-packed steps. In rev-vdW-DF2's tests of this slab with Cl, CO and an adatom, a finer k-mesh than the energies' moved an energy of adsorption by up to 0.02 eV (0.9%), a wider cell (where the site was the same) by 0.010 eV (0.5%), and more held layers by 0.007 eV (0.4%), where the percentages are of those energies' mean size.", "method": "Plane-wave PAW DFT in our DFT code. rev-vdW-DF2 made the structures and vibrations, from starts that learned potentials proposed, and r²SCAN+rVV10, optB88-vdW and RPBE are single points on those structures. optB88-vdW is close kin to rev-vdW-DF2, so their agreement shows little. RPBE has no dispersion, so it binds large fragments too weakly, to the slab and to each other. A star marks what is adsorbed. Energies are electronic, with no zero-point energy unless they say so. PET-MAD ran with D3 dispersion. The slab is Mo66, with its lowest 30 atoms held, in a cell of 1.11 nm² by 25 Å, with a dipole correction. Its k-mesh is 2×2 shifted for structures and 3×3 for energies, which are extrapolated from a Gaussian smearing of 0.2 eV. Each energy had a search for lower electronic states. rev-vdW-DF2's also tested for a magnet, and the other methods have spin only where it found one. In a bond or a structure the slab's atoms are marked (s) and the layer's (l), and z is from the slab's highest atom under the layer alone. Atoms count as bonded within 1.22 times the sum of their covalent radii plus 0.1 Å, and hollows of different stacking aren't told apart. Wavenumbers are with the slab held still, so by the reduced mass the stretch of a bond to one of its atoms is too low, by up to about half where that atom is much the lighter. The layer is held still too, so the stretch of a heavy atom's bond to one of its light atoms can be several times too low. The layer's copies are spectators, and whatever the equation names is added to them. Every structure has that same count, which stay whole on the slab but are arranged anew, and its energy is taken against the layer alone, as its own search arranged it, which needn't be the lowest way. What is added can squeeze the spectators into the rest of a small cell, which can cost more than on a wide face at this coverage. Only a metal atom that is added, bare or in a complex, may bond to spectators, and not if one of its ligands is their like. Any other bond to one counts as another species, and so as another step. Whether such a layer would form, or last at a process's temperature, isn't tested here.", "the_layer_alone_in_rev-vdW-DF2": {"copies_by_their_bonds": {"H to 3 Mo": 6, "H to 2 Mo": 6}}, "known_errors": ["Against 9 binding energies of H, O and small molecules on Ru, Rh and Ir, derived from measurements, the mean absolute error was 0.33 eV (29% of the mean size) in rev-vdW-DF2, 0.49 (43%) in r²SCAN+rVV10, 0.33 (29%) in optB88-vdW and 0.29 (25%) in RPBE. In rev-vdW-DF2, all of them were too strong. RPBE's error is mostly that of NH₃ and two alkanes, which it binds too weakly or not at all. In rev-vdW-DF2, 7 differences between them of over 0.2 eV (0.61 on average) were 25% off, and 100% had the right sign. So rev-vdW-DF2 missed our pass mark (0.2 eV and 25%, with differences under 50% off and 85% right in sign). Trends between faces are barely tested. No measured case had a halogen, a precursor or a large ligand, or was on Mo or a compound.", "In all 26 whole reactions that were checked against tabulated enthalpies (of metal halides, carbonyls and RuO₄), all four methods put the way from the gaseous precursor to the film too far uphill, by a mean 1.6 to 1.9 eV a molecule (47% to 57% of the mean size). Their spread doesn't show this error, and how it's shared among the steps is unknown.", "That check is of clean faces. Among spectators only two values were checked, water's binding among O on Ru and CO's barrier to burning among O on Rh (with 0.44 of a layer, against the measured 0.5), and the mean absolute error was 0.18 eV (20% of the mean size) in rev-vdW-DF2, 0.33 (37%) in r²SCAN+rVV10, 0.18 (21%) in optB88-vdW and 0.27 (30%) in RPBE. These are too few for a pass.", "A lower arrangement may exist. A fragment that is no step's reactant has seldom had such a start.", "Of 161 random states and tops on covered faces, a search twice as long from another seed found one lower by over 0.1 eV for 29 (18%), by 1.12 eV at most, and only a higher one for 25. It found one for 1 of the 2 that had none.", "In 14 random cases with no spin in the narrower cells, VASP's r²SCAN+rVV10 gave the saddles' heights over their two ends within 0.008 eV of this program's on average (1.0% of their mean size), and 0.04 eV at worst."], "search": "The learned potential PET-MAD relaxed 56 starts, and then 48 changes to the lowest. The starts brought the free molecule down onto the layer or into a hole in it, or took its poses from the clean face, so a lower form may lie behind a barrier. Some were set aside, as it broke up (12 starts). Another learned potential relaxed the lowest again. DFT relaxed 5 of the proposed structures.", "reaction": "MoO2Cl2(g) → MoO2Cl2*", "its_energy_eV": {"covered": {"rev-vdW-DF2": -4.51, "r²SCAN+rVV10": -5.0, "optB88-vdW": -4.28, "RPBE": -2.11, "range": "2.89 eV, 73% of their mean size (0.72 eV without RPBE)", "signs": "agree"}, "clean": {"rev-vdW-DF2": -6.17, "r²SCAN+rVV10": -6.82, "optB88-vdW": -6.09, "RPBE": -4.15}}, "rise_from_the_clean_face_eV": {"rev-vdW-DF2": 1.65, "r²SCAN+rVV10": 1.81, "optB88-vdW": 1.82, "RPBE": 2.04, "range": "0.39 eV, 21% of their mean size (0.17 eV without RPBE)", "signs": "agree"}, "entrance": "PET-MAD pressed the molecule through the layer onto the slab and lifted it off in several ways, and DFT relaxed only the highest point of the lowest one or two, with the height of its centre held and springs that keep its bonds from stretching far, which can raise it. A point whose layer then moved by over 0.8 Å is passed over, so the easiest way in may be lower. It lay 3.7 Å from the slab, and at -0.41 eV against the free molecule in rev-vdW-DF2. So no clear barrier over the gas was seen, but the potential may hide one further in.", "in_rev-vdW-DF2": {"bonded": "Mo to 6 Mo; Cl to 1 Mo (×2); O to 2 Mo; O to 3 Mo", "bonded_on_the_clean_face": "Mo to 6 Mo; Cl to 1 Mo; Cl to 2 Mo; O to 2 Mo (×2)", "bonds_to_the_slab_Å": {"Mo1–Mo(s)": [2.6, 2.63, 2.86, 2.96, 3.1, 3.17], "Cl2–Mo(s)": [2.6], "Cl3–Mo(s)": [2.47], "O4–Mo(s)": [2.01, 2.1], "O5–Mo(s)": [2.06, 2.15, 2.15]}, "own_bonds_Å": {"Mo1–Cl2": 2.42, "Mo1–Cl3": 2.43, "Mo1–O4": 2.01, "Mo1–O5": 2.12}, "bader_charge_e": -2.15, "bader_charges_e": {"Mo1": 1.06, "Cl2": -0.54, "Cl3": -0.54, "O4": -1.03, "O5": -1.1}, "work_function_eV": {"the_layer_alone": 5.1, "with_it": 4.99}, "wavenumbers_cm-1": "73 121 142 163 167 183 210 277 296 315 333 415 431 495 530", "to_the_nearest_spectators_Å": ["Cl2–H(l) 2.54", "O4–H(l) 2.66", "O5–H(l) 2.67"], "structure_Å": "Mo1 0.00 0.00 0.81; Cl2 -0.45 2.17 1.78; Cl3 2.28 0.40 1.56; O4 -1.70 -0.84 1.49; O5 0.83 -1.93 0.53; Mo(s) 1.10 -1.42 -1.54; Mo(s) -0.95 0.42 -1.57; Mo(s) 0.04 2.79 -0.69; Mo(s) 2.10 1.07 -0.81; Mo(s) -3.01 -0.21 0.09; Mo(s) -1.14 -2.23 0.02; Mo(s) 0.99 -4.01 0.01; H(l) -1.88 2.96 -0.17; H(l) -2.71 -3.10 0.52; H(l) -0.83 -4.01 0.72"}, "doubts": ["Some of these results are doubtful; see the notes after them."], "notes_on_the_results": {"doubts": ["MoO2Cl2* has a pose 0.28 eV lower in rev-vdW-DF2 that counts as broken, though its Mo–Cl distance is only 3.29 Å, so its energy depends on where a bond is taken to end.", "In rev-vdW-DF2 2 of 5 starts of MoO2Cl2* didn't stay as they were. The lowest of those became MoO2Cl* + Cl*, 0.28 eV below the given state, which may be short-lived.", "On PET-MAD 12 of 56 starts of MoO2Cl2* broke up, so it may split where it reaches the slab, as most of those starts put it in a ready hole in the layer. Its state is only the lowest that stayed whole.", "In rev-vdW-DF2 2 of 5 starts of MoO2Cl2* on the clean face didn't stay as they were. The lowest of those became MoO2Cl* + Cl*, 0.04 eV above the given state, which may be short-lived.", "On PET-MAD 71 of 112 starts of MoO2Cl2* on the clean face broke up, so it may split as it lands. Its state is only the lowest that stayed whole."]}, "run_times": ["a search for a fragment's layers with the learned potential PET-MAD (92 atoms): 1,230 s on 16 vCPUs (AMD EPYC).", "anneals by molecular dynamics, and relaxations with a learned potential, and not DFT (78 atoms): 112 s on one shared H100.", "relaxations with a learned potential, and not DFT, 2 runs (78 to 83 atoms): 1 s each on one shared H100.", "rev-vdW-DF2 relaxation of a slab in our DFT code, 9 runs (78 to 83 atoms): 66 to 218 s each on 16 vCPUs (AMD EPYC, Intel Xeon).", "rev-vdW-DF2 single point on a slab in our DFT code, with a search for lower electronic states, 8 runs (78 to 83 atoms): 27 to 700 s each on 16 vCPUs (AMD EPYC, Intel Xeon).", "a search for a fragment's poses with the learned potential PET-MAD (71 atoms): 1,228 s on 16 vCPUs (AMD EPYC).", "a search for a fragment's poses among spectators with the learned potential PET-MAD (83 atoms): 750 s on 16 vCPUs (AMD EPYC).", "r²SCAN+rVV10 single point on a slab in our DFT code, with a search for lower electronic states, 4 runs (78 to 83 atoms): 158 to 390 s each on 16 vCPUs (AMD EPYC, Intel Xeon).", "optB88-vdW single point on a slab in our DFT code, with a search for lower electronic states, 4 runs (78 to 83 atoms): 53 to 149 s each on 16 vCPUs (AMD EPYC, Intel Xeon).", "RPBE single point on a slab in our DFT code, with a search for lower electronic states, 4 runs (78 to 83 atoms): 73 to 135 s each on 16 vCPUs (Intel Xeon).", "rev-vdW-DF2 force constants of an adsorbate by finite differences in our DFT code (83 atoms): 787 s on 16 vCPUs (Intel Xeon).", "rev-vdW-DF2 relaxation with a molecule's height held in our DFT code, with the learned potential PET-MAD choosing the steps, 2 runs (83 atoms): 157 to 227 s each on 16 vCPUs (AMD EPYC, Intel Xeon)."]}